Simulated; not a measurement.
{"material": "amorphous SiO₂/largely crystalline HfO₂ with an oxide layer of 75% Na and 25% Ta", "family": "dipole layers between amorphous silica and largely crystalline hafnia", "design": {"dopant": "Na", "codopant": "Ta", "share": 25}, "added_cations_1e14_per_cm2": {"Na": 5.44, "Ta": 1.81}, "method": "Learned potentials made this structure. NEP89 quenched the two films, and PET-MAD relaxed them, and then, with every mass set to 25 u, melted the middle of the stack at 5000 K, held it at 3200 K for 4.5 ps, cooled it to 1400 K in 9 ps and then to 100 K, and relaxed it. r²SCAN at 500 eV (PAW, Γ point, dipole correction) then relaxed it for up to 12 steps, towards 0.12 eV/Å. Atoms tagged 0 stayed where the potentials put them, and those tagged 2 moved as one body. The undoped stacks' and crystalline oxides' values were calculated beforehand in the DFT code, with the same PAW files. A threshold shift is the vacuum step of a blank, which is the same stack with a layer of HfO₂, less this stack's.", "check_against_measurements": "This method missed its check: for six elements, differences between mean shifts were 0.32 V off, where 0.25 was allowed and predicting no change gives 0.44. That supports a large change's direction, and not its size. The other quantities are unchecked. No measured shift was compared for Na.", "limits": "There is no silicon channel, gate metal or fixed charge, and the layer was put at the interface by hand. The potentials have no explicit long-range electrostatics. PET-MAD's energies favour large dipoles more than r²SCAN's do, so it probably exaggerates differences between layers. The slab's free faces can set its gap. The melt's height is fixed by an assumed volume for each oxide, which the added thickness mostly repeats.", "note": "This is one small glass. Its step scatters from glass to glass by 0.6 to 1.2 V, depending on the layer, so only the mean of many is a prediction. A state's shares are as the DFT code divides it among the atoms, and another division would give other shares.", "zero_of_the_shifts": "The blank only adds HfO₂ to HfO₂, which should shift nothing, yet its vacuum step lies 0.26 ± 0.05 V from that of the stack with no layer, for an unknown cause. So the zero of these shifts is unsure by about that much, and those from the blank were mostly more negative than the measured ones.", "threshold_shift_of_all_cells_V": {"mean": -1.334, "standard_error": 0.088, "cells": 127, "mean_from_the_stack_with_no_layer": -1.066}, "r2SCAN": {"vacuum_step_hafnia_less_silica_eV": -0.223, "slab_gap_eV": 3.697, "highest_filled_state_shares": {"O": 0.93, "Si": 0.0, "Hf": 0.05, "Na": 0.02, "Ta": 0.0}, "lowest_empty_state_shares": {"O": 0.65, "Si": 0.21, "Hf": 0.02, "Na": 0.07, "Ta": 0.04}, "threshold_shift_V": -0.784, "largest_force_left_eV_per_angstrom": 0.572, "dopants": {"Na": {"effective_coordination_number": 3.89, "oxygen_bond_angstrom": 2.339, "share_of_its_oxygens_on_Si": 0.57, "share_of_its_oxygens_on_Hf": 0.67}, "Ta": {"effective_coordination_number": 5.26, "oxygen_bond_angstrom": 1.939, "share_of_its_oxygens_on_Si": 0.27, "share_of_its_oxygens_on_Hf": 0.64}}, "Si_O_Si_bridges": 41, "oxygens_on_one_Si": 14, "O_O_bonds": 0}, "structure_from_the_learned_potentials": {"cell_angstrom": [10.5, 10.5, 28.0], "elements": "O Si O Si O O O O O O Si O Si O O O O Si O Si O O O Si O O Si O O O O Si Si Si O O Si O Si O O O O O O O Si Si Si O Si O Si Si O Si O O O O Si O Si Si O O O O O O Si O O Hf O O Hf Hf Hf Hf O Hf O O Hf O Hf Hf Hf Hf O Hf O O O Hf O O Hf Hf O O O O O O O O O O O Hf Hf O O O O O Hf O Hf Hf O Hf Hf O O O Hf O O O O O O O Hf O O O O O O O Na Na O Na Ta O O O Na O Na Na O Ta O O", "tags": "0111001110100100101001000110011000001110001100011101000001111011111110112112122221121222211112211221122221221212112122212112111222211211111212111111111111111111", "positions_angstrom": [[3.092, 1.121, 7.367], [6.545, 10.321, 15.892], [5.322, 6.032, 9.526], [6.33, 0.08, 10.19], [2.183, 6.984, 5.576], [3.866, 6.94, 7.617], [1.88, 2.414, 9.156], [2.615, 6.926, 13.195], [1.123, 3.8, 11.242], [9.058, 6.115, 8.285], [3.273, 10.213, 10.527], [5.565, 9.463, 7.209], [1.804, 0.98, 8.333], [10.366, 6.712, 10.361], [3.583, 2.873, 5.553], [0.832, 9.074, 6.214], [7.07, 1.434, 9.651], [8.568, 6.41, 6.775], [2.049, 10.289, 9.394], [7.041, 9.083, 7.77], [3.903, 4.361, 7.85], [9.246, 2.721, 10.539], [1.005, 6.893, 7.888], [4.42, 4.039, 6.336], [9.868, 6.897, 5.885], [1.543, 9.469, 13.052], [6.366, 0.871, 13.229], [9.535, 0.22, 5.206], [8.294, 2.97, 7.836], [10.291, 2.843, 13.226], [4.74, 10.492, 9.871], [8.001, 0.454, 5.739], [0.483, 0.132, 5.941], [3.167, 1.306, 5.762], [6.786, 10.088, 5.001], [8.024, 4.979, 6.152], [1.686, 3.915, 9.709], [7.67, 6.491, 10.773], [9.148, 6.48, 11.513], [7.524, 7.674, 7.017], [7.779, 2.079, 5.56], [0.487, 0.898, 7.388], [7.003, 9.283, 9.398], [9.413, 7.586, 12.578], [7.997, 10.326, 7.268], [5.934, 3.531, 6.543], [3.774, 6.914, 5.972], [7.971, 2.778, 9.458], [10.082, 3.514, 11.751], [3.108, 8.68, 11.098], [7.532, 3.424, 6.484], [5.778, 5.019, 11.89], [3.947, 5.738, 8.723], [5.308, 9.598, 5.612], [4.627, 8.132, 5.26], [0.841, 7.464, 6.364], [4.285, 0.281, 5.194], [7.067, 4.064, 9.849], [6.518, 0.078, 11.814], [0.501, 1.564, 15.46], [0.852, 2.886, 14.541], [4.343, 5.45, 5.508], [0.029, 6.084, 8.883], [6.492, 5.434, 10.477], [9.302, 4.912, 12.006], [3.949, 9.242, 13.57], [0.491, 4.546, 8.828], [2.814, 5.157, 9.816], [7.081, 2.361, 13.09], [1.712, 0.873, 5.13], [2.818, 8.417, 12.726], [4.858, 1.256, 13.73], [3.654, 3.036, 20.992], [2.862, 0.482, 13.622], [2.513, 4.73, 19.221], [8.855, 8.283, 22.947], [9.196, 6.49, 18.857], [10.151, 3.032, 22.575], [2.24, 8.284, 21.474], [4.903, 3.032, 22.576], [6.375, 10.032, 21.184], [4.289, 2.361, 15.656], [4.796, 3.964, 14.427], [8.904, 6.531, 20.989], [8.891, 10.004, 18.801], [8.854, 1.285, 22.946], [10.151, 6.531, 22.574], [10.153, 10.031, 22.576], [7.488, 1.282, 21.471], [1.207, 4.671, 17.573], [7.799, 6.47, 17.358], [3.964, 2.984, 18.872], [7.409, 5.104, 14.429], [8.903, 10.031, 20.989], [3.606, 8.285, 22.95], [6.488, 4.78, 17.759], [10.168, 8.309, 18.862], [3.605, 4.789, 22.951], [2.239, 4.785, 21.475], [3.827, 6.498, 18.844], [7.195, 0.026, 14.381], [0.796, 4.782, 22.997], [3.605, 1.285, 22.949], [8.855, 4.784, 22.947], [1.126, 6.534, 21.186], [0.01, 6.309, 17.244], [8.905, 3.032, 20.988], [6.048, 8.281, 22.995], [2.956, 0.819, 15.696], [6.377, 3.032, 21.186], [7.708, 9.85, 17.021], [4.903, 10.031, 22.576], [1.19, 8.104, 17.489], [2.726, 2.898, 17.109], [6.047, 1.282, 22.997], [7.673, 8.308, 19.289], [1.126, 3.032, 21.187], [1.126, 10.034, 21.187], [7.49, 4.782, 21.471], [5.785, 1.166, 16.224], [2.238, 1.283, 21.475], [6.479, 8.024, 17.582], [2.538, 6.476, 17.26], [7.488, 8.283, 21.472], [3.772, 10.09, 18.969], [10.291, 4.79, 19.123], [4.902, 1.203, 18.905], [3.654, 10.033, 20.991], [4.902, 6.531, 22.575], [6.375, 6.532, 21.184], [3.655, 6.535, 20.991], [7.751, 4.806, 19.399], [8.057, 3.586, 17.208], [0.797, 8.282, 22.999], [5.059, 4.768, 19.257], [2.368, 1.342, 19.228], [9.071, 3.107, 18.814], [2.357, 2.632, 13.945], [8.131, 1.308, 19.306], [0.797, 1.281, 22.999], [4.967, 8.416, 18.825], [6.047, 4.781, 22.997], [2.365, 9.913, 17.557], [5.262, 6.414, 17.267], [0.52, 7.332, 14.098], [0.21, 8.998, 11.229], [0.632, 8.672, 15.8], [9.126, 5.165, 15.721], [6.347, 4.096, 13.453], [10.407, 0.245, 17.766], [2.996, 0.83, 11.639], [5.133, 3.43, 17.157], [3.999, 7.508, 15.254], [0.362, 2.746, 17.896], [2.918, 4.752, 12.748], [9.681, 10.171, 15.082], [5.658, 8.967, 15.994], [1.479, 1.178, 17.189], [2.508, 8.143, 19.388], [0.742, 4.227, 15.457]]}, "structure_after_r2SCAN": {"cell_angstrom": [10.5, 10.5, 28.0], "elements": "O Si O Si O O O O O O Si O Si O O O O Si O Si O O O Si O O Si O O O O Si Si Si O O Si O Si O O O O O O O Si Si Si O Si O Si Si O Si O O O O Si O Si Si O O O O O O Si O O Hf O O Hf Hf Hf Hf O Hf O O Hf O Hf Hf Hf Hf O Hf O O O Hf O O Hf Hf O O O O O O O O O O O Hf Hf O O O O O Hf O Hf Hf O Hf Hf O O O Hf O O O O O O O Hf O O O O O O O Na Na O Na Ta O O O Na O Na Na O Ta O O", "tags": "0111001110100100101001000110011000001110001100011101000001111011111110112112122221121222211112211221122221221212112122212112111222211211111212111111111111111111", "positions_angstrom": [[3.092, 1.121, 7.367], [6.466, 9.995, 15.671], [5.305, 6.004, 9.55], [6.282, 0.032, 10.103], [2.183, 6.984, 5.576], [3.866, 6.94, 7.617], [1.883, 2.385, 9.182], [2.629, 6.609, 12.885], [1.032, 3.782, 11.185], [9.058, 6.115, 8.285], [3.261, 10.027, 10.372], [5.565, 9.463, 7.209], [1.804, 0.98, 8.333], [10.362, 6.589, 10.387], [3.583, 2.873, 5.553], [0.832, 9.074, 6.214], [6.99, 1.394, 9.555], [8.568, 6.41, 6.775], [2.034, 10.191, 9.264], [7.041, 9.083, 7.77], [3.903, 4.361, 7.85], [9.181, 2.655, 10.452], [1.005, 6.893, 7.888], [4.42, 4.039, 6.336], [9.868, 6.897, 5.885], [1.518, 9.103, 12.754], [6.29, 0.717, 13.13], [9.535, 0.22, 5.206], [8.294, 2.97, 7.836], [10.186, 2.57, 13.047], [4.715, 10.419, 9.739], [8.001, 0.454, 5.739], [0.483, 0.132, 5.941], [3.167, 1.306, 5.762], [6.786, 10.088, 5.001], [8.024, 4.979, 6.152], [1.66, 3.905, 9.677], [7.692, 6.415, 10.68], [9.112, 6.353, 11.499], [7.524, 7.674, 7.017], [7.779, 2.079, 5.56], [0.487, 0.898, 7.388], [7.022, 9.237, 9.383], [9.304, 7.426, 12.608], [7.997, 10.326, 7.268], [5.934, 3.531, 6.543], [3.774, 6.914, 5.972], [7.892, 2.736, 9.418], [10.008, 3.401, 11.673], [3.198, 8.454, 10.83], [7.532, 3.424, 6.484], [5.87, 5.049, 11.958], [3.947, 5.738, 8.723], [5.308, 9.598, 5.612], [4.627, 8.132, 5.26], [0.841, 7.464, 6.364], [4.285, 0.281, 5.194], [6.972, 3.995, 9.842], [6.503, -0.012, 11.699], [0.392, 1.216, 15.239], [0.753, 2.533, 14.354], [4.343, 5.45, 5.508], [0.034, 6.053, 8.87], [6.473, 5.389, 10.489], [9.215, 4.781, 12.025], [3.903, 8.924, 13.348], [0.493, 4.514, 8.745], [2.785, 5.139, 9.785], [6.922, 2.247, 13.066], [1.712, 0.873, 5.13], [2.83, 8.103, 12.427], [4.746, 0.957, 13.564], [3.569, 2.678, 20.707], [2.755, 0.11, 13.458], [2.454, 4.381, 18.956], [8.769, 7.924, 22.662], [9.123, 6.142, 18.591], [10.066, 2.673, 22.29], [2.155, 7.926, 21.189], [4.818, 2.674, 22.292], [6.29, 9.674, 20.9], [4.152, 2.02, 15.423], [4.52, 3.669, 14.13], [8.818, 6.173, 20.704], [8.807, 9.648, 18.56], [8.769, 0.926, 22.662], [10.066, 6.173, 22.29], [10.067, 9.672, 22.291], [7.403, 0.924, 21.186], [1.127, 4.32, 17.338], [7.767, 6.168, 17.07], [3.925, 2.691, 18.604], [6.967, 4.756, 14.852], [8.818, 9.672, 20.705], [3.52, 7.926, 22.665], [6.476, 4.443, 17.344], [10.092, 7.961, 18.598], [3.52, 4.43, 22.666], [2.154, 4.427, 21.19], [3.778, 6.148, 18.554], [7.159, -0.167, 14.206], [0.71, 4.424, 22.712], [3.52, 0.927, 22.664], [8.77, 4.425, 22.663], [1.041, 6.176, 20.901], [-0.052, 5.968, 16.983], [8.82, 2.674, 20.704], [5.963, 7.923, 22.71], [2.838, 0.472, 15.502], [6.291, 2.673, 20.901], [7.635, 9.538, 16.779], [4.817, 9.673, 22.291], [1.133, 7.744, 17.25], [2.649, 2.576, 16.864], [5.962, 0.923, 22.713], [7.589, 7.955, 19.013], [1.041, 2.674, 20.903], [1.041, 9.676, 20.902], [7.404, 4.424, 21.186], [5.602, 0.765, 16.033], [2.153, 0.925, 21.19], [6.417, 7.674, 17.295], [2.483, 6.112, 16.981], [7.403, 7.924, 21.187], [3.73, 9.755, 18.702], [10.218, 4.441, 18.866], [4.816, 0.896, 18.664], [3.569, 9.675, 20.706], [4.817, 6.173, 22.29], [6.29, 6.173, 20.9], [3.57, 6.176, 20.706], [7.668, 4.45, 19.075], [8.04, 3.205, 16.904], [0.712, 7.924, 22.714], [5.02, 4.438, 18.911], [2.274, 0.989, 18.945], [8.985, 2.752, 18.544], [2.242, 2.266, 13.737], [8.044, 0.954, 19.038], [0.712, 0.923, 22.714], [4.9, 8.089, 18.527], [5.962, 4.422, 22.712], [2.295, 9.552, 17.342], [5.199, 6.095, 16.964], [0.592, 7.083, 13.881], [-0.125, 8.978, 11.311], [0.617, 8.394, 15.572], [9.087, 4.927, 15.406], [6.184, 3.955, 13.482], [10.317, -0.104, 17.523], [2.938, 0.59, 11.516], [5.075, 3.101, 16.831], [3.989, 7.141, 14.978], [0.293, 2.399, 17.658], [2.753, 4.409, 12.763], [9.541, 9.862, 15.068], [5.656, 8.593, 15.666], [1.408, 0.819, 17.002], [2.437, 7.77, 19.104], [0.674, 3.904, 15.216]]}, "run_times": ["melt and quench of 2 cells with the learned potential PET-MAD, 64 runs (160 atoms): 1,994 to 6,026 s each on 4 vCPUs (AMD EPYC, Intel Xeon).", "r²SCAN relaxation, 127 runs (160 atoms): 106 to 1,113 s each on 16 vCPUs (AMD EPYC, Intel Xeon).", "HSE06 single point, 4 runs (160 atoms): 590 to 739 s each on 16 vCPUs (AMD EPYC, Intel Xeon)."]}